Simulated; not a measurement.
{"formula": "Ca7SnN6", "space_group": "Ibam", "property": "Mössbauer parameters", "of": {"nucleus": "119Sn"}, "method": {"name": "r²SCAN", "program": "dft", "known_error": "In our tests its isomer shifts missed 27 measured ones by 0.12 mm/s on average, and its splittings were typically a quarter off, and too large for tin(II)."}, "notes": ["The parameters are for atoms at rest. Velocities are for the γ ray of 23.87 keV. The splitting has the sign of eQVzz, for the excited level's tabulated quadrupole moment Q of −132 mb (Stone, IAEA, INDC(NDS)-0833, 2021).", "The isomer shift is against CaSnO₃ or SnO₂, from the density at the nucleus by a straight line that is fitted to the measured shifts of 27 sites. How well it ranks similar crystals hasn't been tested.", "Spin–orbit coupling is left out, which can move the gradients at and beside Sn. In our tests it moved some heavy elements' by next to nothing, and Bi's in Bi₂Se₃ by over half.", "The remaining notes are on the crystal's structure and ground state.", "The gap in r²SCAN is typically 20 to 30% too narrow, by our tests."], "values": {"sites": {"Sn": {"isomer_shift_mm_per_s": 0.96, "quadrupole_splitting_mm_per_s": -0.92, "Vzz_1e21_V_per_m2": 11.0, "asymmetry": 0.26, "Vzz_axis": "along c"}}}, "structure": {"cell": {"a": 6.338, "b": 11.767, "c": 12.668}, "sites": [["Ca", "4a", 0, 0, 0.25], ["Ca", "8j", 0.215, 0.0479, 0], ["Ca", "16k", 0.1215, 0.2773, 0.1268], ["Sn", "4b", 0.5, 0, 0.25], ["N", "8j", 0.1215, 0.848, 0], ["N", "16k", 0.2023, 0.3858, 0.3232]], "relaxed_in": "r²SCAN", "starting_structure": "a calculated one from the Materials Project"}, "ground_state": {"method": "r²SCAN", "program": "dft", "energy_above_hull_meV_per_atom": 32, "magnetic_order": "none"}, "notes_on_the_results": {"notes": ["By Löwdin's projections, Sn's valence shell holds 0.95 s and 1.97 p electrons, of which the p orbital along the axis of Vzz holds 0.68 electrons, and the two across it 0.65 each on average. These counts move charge from anions to cations, so they compare only between sites with like neighbours, and to about 0.03 electron. In our tests an imbalance of under 0.2 electron followed the gradient poorly. In a few test crystals an s electron was worth about +3.6 mm/s of shift, and a p electron −0.4."]}, "run_times": {"this_property": ["r²SCAN single point with electric field gradients (28 atoms, 96 k-points): 11 s on 16 vCPUs (AMD EPYC).", "r²SCAN single point (28 atoms, 96 k-points): 18 s on 16 vCPUs (AMD EPYC).", "Together these used 7.7 vCPU-minutes."]}}